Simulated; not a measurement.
{"formula": "HgCdSe2", "space_group": "I-42d", "property": "Bader charges", "method": {"name": "r²SCAN+rVV10, with Bader's analysis of the density", "program": "our DFT code", "known_error": "In our tests on over 100 crystals, our DFT code's and VASP's mean charges of an element differed by 0.01 e in the median, and by about 0.3 e at most, in perchlorates, where our DFT code's match a calculation with all the electrons."}, "notes": ["A Bader charge is not an oxidation state: in a salt it's usually smaller, and in an alloy it also counts how the atoms share the space.", "Our own script averages the atoms' charges, and gives any maximum of the density on a bond between two like atoms of a non-metal or metalloid to those atoms.", "The values leave out spin–orbit coupling.", "The remaining notes are on the crystal's structure and ground state.", "The ground state's two gaps alone don't show whether spin–orbit coupling has inverted the bands."], "caution": "The crystal's structure or ground state is in some doubt; see the notes after the results.", "values": {"mean_charges_e": {"Hg": 0.44, "Cd": 0.8, "Se": -0.62}, "mean_basin_volumes_Å3": {"Hg": 27.2, "Cd": 22.3, "Se": 32.6}}, "structure": {"cell": {"a": 6.117, "c": 12.268}, "sites": [["Hg", "4a", 0, 0, 0], ["Cd", "4b", 0, 0, 0.5], ["Se", "8d", 0.2531, 0.25, 0.125]], "relaxed_in": "r²SCAN+rVV10", "starting_structure": "a calculated one from the Alexandria database"}, "ground_state": {"method": "r²SCAN+rVV10", "program": "our DFT code", "energy_above_hull_meV_per_atom": 17, "magnetic_order": "none"}, "notes_on_the_results": {"notes": ["The remaining notes are on the crystal's structure and ground state.", "In r²SCAN+rVV10, a gap as narrow as this crystal's is often half the real one, or less."]}, "run_times": {"this_property": ["Our DFT code, r²SCAN+rVV10 single point with Bader charges (8 atoms, 200 k-points): 31 s on 4 vCPUs (AMD EPYC)."]}}